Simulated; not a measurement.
{"formula": "LaSc4Al5", "space_group": "P4/mmm", "property": "Bader charges", "method": {"name": "r²SCAN, with Bader's analysis of the density", "program": "our DFT code", "known_error": "In our tests on over 100 crystals, our DFT code's and VASP's mean charges of an element differed by 0.01 e in the median, and by about 0.3 e at most, in perchlorates, where our DFT code's match a calculation with all the electrons."}, "notes": ["Sites are numbered by element in the order of the structure's list, and are given only where an element's atoms differ by 0.05 e or more.", "A Bader charge is not an oxidation state: in a salt it's usually smaller, and in an alloy it also counts how the atoms share the space.", "Our own script averages the atoms' charges, and gives any maximum of the density on a bond between two like atoms of a non-metal or metalloid to those atoms.", "Electrons between the atoms, as in an electride, count as an atom's unless the density has a maximum there."], "structure": {"cell": {"a": 3.453, "c": 17.39}, "sites": [["La", "1a", 0, 0, 0], ["Sc", "2g", 0, 0, 0.2179], ["Sc", "2g", 0, 0, 0.4063], ["Al", "1d", 0.5, 0.5, 0.5], ["Al", "2h", 0.5, 0.5, 0.1265], ["Al", "2h", 0.5, 0.5, 0.3122]], "relaxed_in": "r²SCAN", "starting_structure": "a calculated one from the Alexandria database"}, "values": {"mean_charges_e": {"La": 0.97, "Sc": 1.29, "Al": -1.23}, "charges_of_unlike_sites_e": {"Al1": -1.29, "Al2": -1.18, "Al3": -1.24}, "mean_basin_volumes_Å3": {"La": 24.4, "Sc": 12.8, "Al": 26.4}}, "ground_state": {"method": "r²SCAN", "program": "our DFT code", "energy_above_hull_meV_per_atom": 34, "magnetic_order": "none"}, "run_times": {"this_property": ["Our DFT code, r²SCAN single point with Bader charges (10 atoms, 392 k-points): 21 s on 4 vCPUs (AMD EPYC)."]}}